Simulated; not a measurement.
{"formula": "C6H7N5O4S", "space_group": "P-1", "property": "refractive index and optical absorption", "method": {"name": "r²SCAN+rVV10 by independent particles, moved to HSE06's gap, without excitons, local fields, phonons or spin–orbit coupling", "program": "dft", "known_error": "In our tests on three crystals of molecules or rare-gas atoms the refractive index was 6 to 9% too high, partly because their relaxed cells are denser than the measured ones."}, "notes": ["Local fields, which are strong in a molecule or a molecular ion, would lower the index most along its bonds, and can halve the birefringence, though they hardly changed a carbonate's.", "The onsets rest on HSE06's gap, which is too narrow in such crystals, and leave out excitons, which lower a real edge and so take back much of that error, or reverse it. In our two tests, that gap lay 0.3 and 0.4 eV above the measured edge of absorption.", "Coordinates of k are in the reciprocal axes of the conventional cell.", "The remaining notes are on the crystal's structure and ground state.", "In a crystal of molecules, the gap in r²SCAN+rVV10 was typically 35 to 45% narrower than by G₀W₀ in our tests."], "values": {"refractive_index_at_long_wavelengths": 1.73, "electronic_permittivity": 2.98, "refractive_index_at_589_nm": 1.76, "refractive_index_at_589_nm_by_polarisation": {"nearly perpendicular to the bc plane": 1.51, "at 44° from b": 1.81, "at 31° from c": 1.94}, "birefringence_at_long_wavelengths": 0.382, "birefringence_at_589_nm": 0.426, "abbe_number": 27, "onset_of_direct_absorption_at_1_per_μm_eV": 4.52, "onset_above_band_gap_eV": 0.08, "onset_of_direct_absorption_at_10_per_μm_eV": 4.97, "direct_absorption_at_589_nm_per_μm": 0, "efficiency_of_an_ideal_solar_cell_0.5_μm_thick_by_direct_absorption_percent": 0.0}, "structure": {"cell": {"a": 6.393, "b": 7.524, "c": 10.047, "alpha": 77.11, "beta": 75.08, "gamma": 77.94}, "sites": [["C", "2i", 0.2113, 0.2478, 0.3222], ["C", "2i", 0.2122, 0.1471, 0.2234], ["C", "2i", 0.2291, 0.2347, 0.0839], ["C", "2i", 0.2377, 0.5175, 0.1513], ["C", "2i", 0.2401, 0.4236, 0.0478], ["C", "2i", 0.2394, 0.1268, 0.9787], ["H", "2i", 0.2007, 0.1885, 0.4313], ["H", "2i", 0.2004, 0.0017, 0.2558], ["H", "2i", 0.2263, 0.5045, 0.3572], ["H", "2i", 0.2466, 0.6635, 0.1324], ["H", "2i", 0.2525, 0.4963, 0.9407], ["H", "2i", 0.2679, 0.0382, 0.691], ["H", "2i", 0.3333, 0.4661, 0.6349], ["O", "2i", 0.203, 0.7029, 0.4274], ["O", "2i", 0.2527, 0.9142, 0.5633], ["O", "2i", 0.2863, 0.5917, 0.6601], ["O", "2i", 0.4337, 0.2953, 0.5404], ["N", "2i", 0.2256, 0.4278, 0.2836], ["N", "2i", 0.2463, 0.9416, 0.0075], ["N", "2i", 0.2463, 0.1945, 0.8435], ["N", "2i", 0.2563, 0.8916, 0.8891], ["N", "2i", 0.2559, 0.0443, 0.7944], ["S", "2i", 0.3295, 0.737, 0.5189]], "relaxed_in": "r²SCAN+rVV10", "starting_structure": "a measured one from the Crystallography Open Database"}, "ground_state": {"method": "r²SCAN+rVV10", "program": "dft", "energy_above_hull_meV_per_atom": 238, "magnetic_order": "none"}, "notes_on_the_results": {"notes": ["Every transition is moved up by 1.16 eV, which makes the least direct gap 4.44 eV, as in HSE06. That is also its band gap, to within 0.02 eV.", "The transition across r²SCAN+rVV10's least direct gap, at the zone-boundary point k = (0.5, 0.5, 0.5), is forbidden or nearly so: its Kane energy 2|p|²/m is under 0.01 eV. The first transition at that point whose mean Kane energy is 1 eV or more lies 0.82 eV higher.", "Some polarisation reaches 1 per μm at 4.50 eV, and at 5.13 eV all of them do, a spread of 0.62 eV. The first polarisation lies at 37° from b and the last nearly perpendicular to the bc plane, 83° apart. In between, the strongest absorption falls back to 0.88 per μm, at 4.68 eV.", "Up to 11 eV, the mean ε₂, smoothed by 0.1 eV, has peaks of 5.5 at 5.3 eV, 2.8 at 6.5 eV and 1.3 at 8.3 eV.", "The remaining notes are on the crystal's structure and ground state.", "Its volume ends 6% smaller than in the measured structure from which it began. The calculation leaves out thermal and zero-point expansion."]}, "run_times": {"this_property": ["HSE06 single point with band energies (46 atoms, 18 k-points, bands at 7 k-points): 41 s on 16 vCPUs (Intel Xeon).", "r²SCAN+rVV10 single point with independent-particle optics (46 atoms, 48 k-points, 12-point k-mesh for the optics, 196 bands, k·p interpolation between the k-points): 30 s on 16 vCPUs (AMD EPYC).", "r²SCAN+rVV10 single point with independent-particle optics (46 atoms, 48 k-points, 1 k-point for the optics, 65 empty bands): 28 s on 16 vCPUs (AMD EPYC).", "Together these used 26 vCPU-minutes."]}}